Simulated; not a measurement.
{"capacitor": "A film of polar (Pca2₁) HfO₂ (111), 6 cation planes thick, at the polar bulk's lattice, between Al(111) electrodes", "model": "It's a periodic stack at 0 K, which starts as one domain with abrupt, coherent interfaces, though the search may move their outermost anions. One slab of the electrode joins the film's top to the next image's bottom, which shorts the capacitor. The cell's area is 44.9 Å², each plane has 4 of the film's cations, and the electrodes are strained onto it. Unless a change is named, the film starts stoichiometric, with each face ending in a whole plane of O, one for each outermost cation. Its polar axis is at about 55° to its normal. Polarisation is counted from the cubic fluorite's, with every O kept between its two planes of cations.", "method": "Plane-wave PAW DFT in VASP 6.6.1 at 520 eV, with 4 irreducible k-points, Gaussian smearing of 0.15 eV and no spin. For each face the learned potential PET-MAD proposed structures, from a basin-hopping search of the registry and the outermost atoms' places, at one orientation of the electrode. Where it found several low ones, they were ranked by three DFT steps each, in a film of 4 cation planes whose middle was held as in the bulk. The whole stack's atoms and its third cell vector were then relaxed in r²SCAN+rVV10, with PET-MAD proposing the steps. Every other method is a single point on that structure. A barrier is the distance from the Fermi level to the film's band edge, extrapolated to its outermost cations along the straight line of the electrostatic potential at its middle's atoms, whose slope is the field. In a polar (001) fluorite that line is fitted with a tail from each face, which falls to 31% a plane, so its field is the one that the middle would have without the faces' distortions. r²SCAN+rVV10's edges are those of a crystal that repeats the film's middle, on a Γ-centred mesh and without spin–orbit coupling. Each other method's edges are those, moved by its difference from r²SCAN+rVV10 in the bulk. r²SCAN+rVV10, PBEsol, LDA and RPBE, whose gaps are too small, are each self-consistent in the whole stack, as is TASK, whose gap is wider. The values with HSE06's edges keep r²SCAN+rVV10's potential and Fermi level in the stack. The polarisation is the Berry phase of the crystal that repeats the middle, and the displacement field adds the electrons' response to the film's field, by PBEsol's optical permittivity. A layer's offset is null where it lacks a fifth or more of the bulk's anions. A contact is a pair within 1.2 times the sum of its covalent radii, and isn't a bond where anions lie between two metals.", "known_errors": "These ideal interfaces miss our marks against measured ones, which are rough, oxidised and full of defects. Our 52 barriers with HSE06's edges are a mean of 0.6 eV (28%) off, counting three that we couldn't calculate as wholly wrong, and their changes between electrodes 0.47 eV (94%), with 71% of signs right. In GaN the Fermi level always came out too near the valence band, by up to 1.2 eV. In our own tests, HSE06 in the whole stack differed from its edges alone by a mean of 0.15 eV, and by up to 0.7 (25%). An electrode twice as thick moved two stacks' barriers by up to 0.07 eV (3%), and Quantum ESPRESSO matched VASP's PBEsol barriers to a mean of 0.01 eV (under 1%). The barriers' changes on switching also miss our mark. Eight are a mean of 0.7 eV (130%) from measured ones, which is worse than guessing no change. SrRuO₃'s screening length on BaTiO₃ is 2.1 and 3.4 times two measured ones. An electrode twice as thick moved two stacks' changes by 0.05 eV (14 and 10%). Faces of nearly the same energy can have very different barriers, and the search can miss a lower one. Between HfO₂, Hf₀.₅Zr₀.₅O₂ and ZrO₂ on one electrode, beyond the usual shift between those films, 30% of the barriers differed by over 0.25 eV (14% of their mean), and the worst by 2.5 eV, which can reverse the change on switching. So such a difference may come from the face that was found, and not from the film or electrode.", "numerical_checks": "The relaxation took 5 DFT points, and left a largest force of 0.012 eV/Å. A single point with spin ended with no moment over 0.05 µB. A finer k-mesh moves PBEsol's barriers by up to 0.004 eV (0.1% of its gap), and the voltage across the film from 0.156 to 0.155 V (by 1%).", "the_film's_bulk": {"lattice": "stress-free", "atoms_in_its_cell": 12, "that_cell's_r²SCAN+rVV10_edges_A": [5.221, 5.012, 5.035], "angles_deg": [90.0, 90.0, 90.0], "gaps_eV": {"r²SCAN+rVV10": 4.95, "PBEsol": 4.36, "LDA": 4.28, "RPBE": 4.54, "TASK": 5.82, "HSE06": 6.12}, "the_polar_phase's_r²SCAN+rVV10_polarisation_across_the_film_uC_per_cm2": 32.0, "its_PBEsol_optical_permittivity": 5.09}, "the_electrodes": {"crystal": "fcc Al", "face": "Al(111)", "r²SCAN+rVV10_bulk_a_b_c_A": [3.984, 3.984, 3.984], "principal_strains_to_fit_the_film_percent": [-2.1, -4.7], "atomic_planes": 5, "atoms_in_its_first_plane": {"Al": 7}}, "on_switching": {"about": "The downward state is the upward one inverted. Each polarity has its own lowest interfaces, so these include any change in their bonding or registry, which a real electrode may not follow. The effective screening length is ε₀ times the barrier's change over the displacement field's, and is negative where that bonding outweighs the imperfect screening.", "either_electrode": {"electron_barrier_with_the_polarisation_pointing_away_less_towards_it_eV": {"r²SCAN+rVV10": -0.17, "PBEsol": -0.16, "LDA": -0.17, "RPBE": -0.15, "TASK": -0.22, "the_methods_agree_in_sign": "yes", "PBEsol_on_a_finer_k-mesh": -0.15}, "r²SCAN+rVV10_effective_screening_length_A": -0.021}}, "polarised_upwards": {"outcome": "It stays polar, with 105% of the bulk's polarisation across its middle.", "between_the_outermost_cation_planes_A": 14.67, "barriers_at_the_bottom_and_top_eV": {"HSE06's edges on r²SCAN+rVV10's line-up": {"for_electrons": [1.72, 1.88], "for_holes": [4.41, 4.24]}, "r²SCAN+rVV10": {"for_electrons": [1.29, 1.46], "for_holes": [3.67, 3.5]}, "PBEsol": {"for_electrons": [1.07, 1.22], "for_holes": [3.31, 3.15]}, "LDA": {"for_electrons": [0.96, 1.13], "for_holes": [3.33, 3.16]}, "RPBE": {"for_electrons": [1.2, 1.36], "for_holes": [3.35, 3.2]}, "TASK": {"for_electrons": [1.68, 1.9], "for_holes": [4.15, 3.93]}, "PBEsol_on_a_finer_k-mesh": {"for_electrons": [1.06, 1.22], "for_holes": [3.31, 3.16]}}, "upward_field_in_the_film_MV_per_cm": {"r²SCAN+rVV10": 1.1, "PBEsol": 1.1, "LDA": 1.2, "RPBE": 1.0, "TASK": 1.5}, "r²SCAN+rVV10_in_the_middle": {"upward_polarisation_of_its_structure_at_no_field_uC_per_cm2": 33.7, "upward_displacement_field_uC_per_cm2": 34.2, "strain_across_the_film_percent": 0.0}, "r²SCAN+rVV10_cation_planes_from_the_bottom": {"height_A": [0.0, 2.93, 5.86, 8.8, 11.74, 14.67], "cations'_offset_above_their_layer's_anions_A": [0.16, 0.17, 0.17, 0.18, 0.17, 0.2], "that_offset_in_the_bulk_A": [0.17, 0.17, 0.17, 0.17, 0.17, 0.17], "states_at_the_Fermi_level_per_eV_and_cation": [0.05, 0.0028, 0.00018, 0.00029, 0.0061, 0.12], "cations'_mean_Bader_charge_e": [2.59, 2.66, 2.66, 2.66, 2.66, 2.49]}, "r²SCAN+rVV10_interfaces": {"bottom": {"outermost_cations_to_the_electrode's_first_plane_A": 3.13, "that_plane's_buckling_A": 0.69, "outermost_non-metals'_heights_beyond_those_cations_A": {"O": [0.49, 0.86, 1.0, 1.15]}, "contacts_from_the_film_to_the_electrode": [{"pair": "O–Al", "per_nm2": 6.7, "shortest_and_mean_A": [1.81, 1.86]}, {"pair": "Hf–Al", "per_nm2": 22.3, "shortest_and_mean_A": [3.34, 3.42]}], "Bader_charge_of_the_electrode's_nearer_half_e_per_nm2": 2.85, "outermost_non-metals'_mean_Bader_charges_e": {"O": -1.44}, "search": "PET-MAD relaxed 192 structures, and DFT tried 4. In J/m² over the chosen one they had 0.00, 0.05, 0.13, 0.06 in r²SCAN+rVV10, roughly, and 0.00, 0.04, 0.15, 0.15 on PET-MAD."}, "top": {"outermost_cations_to_the_electrode's_first_plane_A": 2.94, "that_plane's_buckling_A": 0.44, "outermost_non-metals'_heights_beyond_those_cations_A": {"O": [-0.15, 0.48, 0.86, 0.89]}, "contacts_from_the_film_to_the_electrode": [{"pair": "O–Al", "per_nm2": 4.5, "shortest_and_mean_A": [1.83, 1.84]}, {"pair": "Hf–Al", "per_nm2": 22.3, "shortest_and_mean_A": [3.08, 3.28]}], "Bader_charge_of_the_electrode's_nearer_half_e_per_nm2": 0.85, "outermost_non-metals'_mean_Bader_charges_e": {"O": -1.42}, "search": "PET-MAD relaxed 192 structures, and DFT tried 4. In J/m² over the chosen one they had 0.02, 0.00, 0.15, 0.00 in r²SCAN+rVV10, roughly, and -0.02, 0.00, 0.08, 0.09 on PET-MAD."}}, "r²SCAN+rVV10_structure": {"formula": "O48Hf24Al35", "cell_A": [[-3.471, 6.199, 0.0], [-7.237, 0.0, 0.0], [-2.329, 1.385, 30.361]], "only_these_atoms_are_printed": "those from 0.7 Å inside the outermost cations' planes to 3.7 Å outside", "atoms_x_y_z_A": "Al -6.43 0.22 -3.43; Al -5.29 5.55 -3.40; Al -5.84 2.90 -3.30; Al -3.82 1.14 -3.26; Al -7.89 4.65 -2.95; Al -1.22 1.93 -2.83; Al -3.32 3.84 -2.74; O -7.91 4.62 -1.15; O -1.09 1.73 -1.00; O -3.35 4.21 -0.86; O -5.61 1.27 -0.49; Hf -0.09 0.07 -0.20; O -5.52 5.36 -0.20; Hf -3.90 0.07 0.01; Hf -5.16 3.25 0.02; Hf -8.91 3.32 0.17; O -3.40 2.07 0.52; O -5.05 5.53 14.05; O -8.62 3.56 14.51; Hf -6.70 4.30 14.53; Hf -3.23 4.38 14.62; Hf -1.05 1.34 14.71; Hf -4.89 1.40 14.82; O -6.60 0.16 15.15; O -2.92 1.58 15.53; O -4.97 3.49 15.56; Al -2.95 1.63 17.36; Al -5.03 3.44 17.40; Al -7.08 5.19 17.57; Al -7.60 2.53 17.60; Al -5.56 0.79 17.76; Al -2.42 4.29 17.77; Al -4.42 6.08 17.80"}}, "run_times": ["r²SCAN+rVV10 relaxation of the film's bulk crystal in VASP (12 atoms): 676 s on 32 vCPUs (AMD EPYC).", "r²SCAN+rVV10, PBEsol, LDA, RPBE, TASK band edges of the film's bulk crystal in VASP (12 atoms): 71 s on 32 vCPUs (AMD EPYC).", "HSE06 band edges of the film's bulk crystal in VASP (12 atoms): 1,942 s on 32 vCPUs (AMD EPYC).", "r²SCAN+rVV10 Berry phases and PBEsol optical permittivity of the film's bulk crystal in VASP (12 atoms): 841 s on 32 vCPUs (AMD EPYC).", "r²SCAN+rVV10 relaxation of an electrode's bulk crystal in VASP (4 atoms): 194 s on 16 vCPUs (AMD EPYC).", "search for an interface's structure with the learned potential PET-MAD, 2 runs (71 atoms): 344 to 445 s each on 32 vCPUs (AMD EPYC).", "first relaxation of a capacitor with the learned potential PET-MAD, 8 runs (83 to 107 atoms): 16 to 23 s each on 8 vCPUs (AMD EPYC).", "r²SCAN+rVV10 relaxation of a capacitor in VASP, with steps from PET-MAD, 8 runs (83 to 107 atoms): 595 to 1,781 s each on 32 vCPUs (AMD EPYC, Intel Xeon).", "r²SCAN+rVV10 single point of a capacitor in VASP, with Bader charges by critic2 (107 atoms): 526 s on 32 vCPUs (Intel Xeon).", "PBEsol, LDA, RPBE single points of a capacitor in VASP (107 atoms): 616 s on 32 vCPUs (Intel Xeon).", "PBEsol single point of a capacitor in VASP (107 atoms): 607 s on 32 vCPUs (AMD EPYC).", "r²SCAN+rVV10 single point of a capacitor with spin in VASP (107 atoms): 1,643 s on 32 vCPUs (AMD EPYC).", "TASK single point of a capacitor in VASP (107 atoms): 459 s on 32 vCPUs (Intel Xeon).", "r²SCAN+rVV10 band edges and Berry phase of a crystal that repeats the film's middle in VASP (12 atoms): 98 s on 32 vCPUs (Intel Xeon)."]}